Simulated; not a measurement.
{"formula": "SrBi3Fe3TiO12", "space_group": "R3", "property": "electric field gradients and quadrupole couplings", "method": {"name": "r²SCAN+U (U = 2.5 eV on Fe and 1.4 eV on Ti)", "program": "dft", "known_error": "In our tests on 74 crystals, none a known magnet or with a U, 83 quadrupole couplings lay typically 10% from the measured ones, but small ones can be far off, and in four salts with nearly degenerate d orbitals Fe's Mössbauer splittings were mostly 1.6 to 3 times too large."}, "notes": ["The gradients are for atoms at rest. Vzz is the tensor's principal value of largest size. A coupling is the size of eQVzz/h, for the isotope's tabulated quadrupole moment Q (Stone, IAEA, INDC(NDS)-0833, 2021, and for Bi arXiv:2503.19488). A site's number counts its element's sites in the structure's order. The gradients are calculated with harder PAW data than usual, which can change the gradients at elements other than Bi by about a tenth.", "Spin–orbit coupling is left out, which can move the gradients at and beside Bi. In our tests it moved some heavy elements' by next to nothing, and Bi's in Bi₂Se₃ by over half.", "The gradients are those of the magnetic state, whose order, uneven filling of the orbitals or slight distortion can give a site a gradient or an asymmetry that the structure's symmetry forbids. Where it makes a site's atoms differ, the largest is given. An NQR line leaves out the hyperfine field of that order, which would split it.", "The remaining notes are on the crystal's structure and ground state.", "In our tests on oxides, the gap in r²SCAN with a U missed measured ones by 0.5 eV on average, and was about as often too wide as too narrow.", "r²SCAN+U can choose the wrong magnetic order, or give one to a crystal that really has none."], "structure": {"cell": {"a": 5.583, "c": 27.643}, "sites": [["Sr", "3a", 0, 0, -0.0003], ["Bi", "3a", 0, 0, 0.2378], ["Bi", "3a", 0, 0, 0.4873], ["Bi", "3a", 0, 0, 0.7373], ["Fe", "3a", 0, 0, 0.1281], ["Fe", "3a", 0, 0, 0.3762], ["Fe", "3a", 0, 0, 0.8796], ["Ti", "3a", 0, 0, 0.6237], ["O", "9b", 0, 0.5632, 0.2592], ["O", "9b", 0.1088, 0.3507, 0.8448], ["O", "9b", 0.1145, 0.7676, 0.0932], ["O", "9b", 0.1272, 0.3556, 0.3441]], "relaxed_in": "r²SCAN+U (U = 2.5 eV on Fe and 1.4 eV on Ti)", "starting_structure": "a calculated one from the Materials Project"}, "values": {"sites": {"Sr": {"Vzz_1e21_V_per_m2": 4.61, "asymmetry": 0.0, "isotope": "87Sr", "quadrupole_coupling_size_MHz": 34.0, "highest_NQR_line_MHz": 5.67}, "Bi1": {"Vzz_1e21_V_per_m2": -34.5, "asymmetry": 0.0, "Vzz_axis": "along c", "isotope": "209Bi", "quadrupole_coupling_size_MHz": 352, "highest_NQR_line_MHz": 58.7}, "Bi2": {"Vzz_1e21_V_per_m2": -25.2, "asymmetry": 0.0, "Vzz_axis": "along c", "isotope": "209Bi", "quadrupole_coupling_size_MHz": 257, "highest_NQR_line_MHz": 42.8}, "Bi3": {"Vzz_1e21_V_per_m2": -40.8, "asymmetry": 0.0, "Vzz_axis": "along c", "isotope": "209Bi", "quadrupole_coupling_size_MHz": 416, "highest_NQR_line_MHz": 69.4}, "Fe1": {"Vzz_1e21_V_per_m2": 1.6, "asymmetry": 0.0}, "Fe2": {"Vzz_1e21_V_per_m2": 2.96, "asymmetry": 0.0}, "Fe3": {"Vzz_1e21_V_per_m2": 2.51, "asymmetry": 0.0}, "Ti": {"Vzz_1e21_V_per_m2": 1.96, "asymmetry": 0.0, "isotope": "49Ti", "quadrupole_coupling_size_MHz": 11.7, "highest_NQR_line_MHz": 2.5}, "O1": {"Vzz_1e21_V_per_m2": -2.79, "asymmetry": 0.41, "isotope": "17O", "quadrupole_coupling_size_MHz": 1.73, "highest_NQR_line_MHz": 0.502}, "O2": {"Vzz_1e21_V_per_m2": -3.6, "asymmetry": 0.24, "isotope": "17O", "quadrupole_coupling_size_MHz": 2.23, "highest_NQR_line_MHz": 0.66}, "O3": {"Vzz_1e21_V_per_m2": -3.42, "asymmetry": 0.29, "isotope": "17O", "quadrupole_coupling_size_MHz": 2.12, "highest_NQR_line_MHz": 0.625}, "O4": {"Vzz_1e21_V_per_m2": -4.65, "asymmetry": 0.35, "isotope": "17O", "quadrupole_coupling_size_MHz": 2.88, "highest_NQR_line_MHz": 0.844}}}, "ground_state": {"method": "r²SCAN+U", "program": "dft", "energy_above_hull_meV_per_atom": 17, "magnetic_order": "antiferromagnetic"}, "notes_on_the_results": {"notes": ["By Löwdin's projections, Bi1's p orbital along the axis of Vzz holds 0.60 electrons, and the two across it 0.52 each on average; Bi2's p orbital along the axis of Vzz holds 0.59 electrons, and the two across it 0.53 each on average; Bi3's p orbital along the axis of Vzz holds 0.62 electrons, and the two across it 0.53 each on average. These counts move charge from anions to cations, so they compare only between sites with like neighbours, and to about 0.03 electron. In our tests an imbalance of under 0.2 electron followed the gradient poorly."]}, "run_times": {"this_property": ["r²SCAN+U single point with electric field gradients (40 atoms, 98 k-points, spin-polarised, 800 eV cutoff): 2.9 min on 16 vCPUs (AMD EPYC).", "r²SCAN+U single point (40 atoms, 98 k-points, spin-polarised): 96 s on 16 vCPUs (AMD EPYC).", "Together these used 71 vCPU-minutes."]}}